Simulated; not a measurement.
{"formula": "C6H16N6O6", "space_group": "P2_1/c", "property": "refractive index and optical absorption", "method": {"name": "r²SCAN+rVV10 by independent particles, moved to HSE06's gap, without excitons, local fields, phonons or spin–orbit coupling", "program": "dft", "known_error": "In our tests on three crystals of molecules or rare-gas atoms the refractive index was 6 to 9% too high, partly because their relaxed cells are denser than the measured ones."}, "notes": ["Local fields, which are strong in a molecule or a molecular ion, would lower the index most along its bonds, and can halve the birefringence, though they hardly changed a carbonate's.", "The onsets rest on HSE06's gap, which is too narrow in such crystals, and leave out excitons, which lower a real edge and so take back much of that error, or reverse it. In our two tests, that gap lay 0.3 and 0.4 eV above the measured edge of absorption.", "Coordinates of k are in the reciprocal axes of the conventional cell.", "The remaining notes are on the crystal's structure and ground state.", "In a crystal of molecules, the gap in r²SCAN+rVV10 was typically 35 to 45% narrower than by G₀W₀ in our tests."], "caution": "The crystal's structure or ground state is in some doubt; see the notes after the results.", "structure": {"cell": {"a": 3.535, "b": 17.622, "c": 9.085, "beta": 98.59}, "sites": [["C", "4e", 0.0574, 0.0575, 0.0122], ["C", "4e", 0.1244, 0.5088, 0.61], ["C", "4e", 0.2709, 0.662, 0.0843], ["H", "4e", 0.05, 0.1901, 0.6139], ["H", "4e", 0.0975, 0.7336, 0.5037], ["H", "4e", 0.1893, 0.5695, 0.9488], ["H", "4e", 0.2766, 0.1503, 0.8608], ["H", "4e", 0.4212, 0.5518, 0.129], ["H", "4e", 0.4262, 0.1536, 0.2036], ["H", "4e", 0.4462, 0.7447, 0.2325], ["H", "4e", 0.5185, 0.1095, 0.7551], ["O", "4e", 0.135, 0.1267, 0.0272], ["O", "4e", 0.2803, 0.5192, 0.7417], ["O", "4e", 0.383, 0.1573, 0.7676], ["N", "4e", 0.1136, 0.7105, 0.9803], ["N", "4e", 0.2678, 0.5876, 0.0546], ["N", "4e", 0.4241, 0.6875, 0.217]], "relaxed_in": "r²SCAN+rVV10", "starting_structure": "a measured one from the Crystallography Open Database"}, "values": {"refractive_index_at_long_wavelengths": 1.68, "electronic_permittivity": 2.84, "refractive_index_at_589_nm": 1.72, "refractive_index_at_589_nm_by_polarisation": {"at 19° from a": 1.47, "along b": 1.82, "at 27° from c": 1.84}, "birefringence_at_long_wavelengths": 0.329, "birefringence_at_589_nm": 0.365, "abbe_number": 26, "onset_of_direct_absorption_at_1_per_μm_eV": 4.81, "onset_above_band_gap_eV": 0.6, "onset_of_direct_absorption_at_10_per_μm_eV": 4.89, "direct_absorption_at_589_nm_per_μm": 0, "efficiency_of_an_ideal_solar_cell_0.5_μm_thick_by_direct_absorption_percent": 0.0}, "ground_state": {"method": "r²SCAN+rVV10", "program": "dft", "energy_above_hull_meV_per_atom": 105, "magnetic_order": "none"}, "notes_on_the_results": {"notes": ["Every transition is moved up by 1.19 eV, which makes the least direct gap 4.47 eV, as in HSE06. The band gap in HSE06 is 4.22 eV, and without phonons nothing is absorbed between the two.", "The transition across r²SCAN+rVV10's least direct gap, at the zone-boundary point k = (0.5, 0.5, −0.5), is forbidden or nearly so: its Kane energy 2|p|²/m is under 0.01 eV. The first transition at that point whose mean Kane energy is 1 eV or more lies 0.63 eV higher.", "Direct absorption that is under 1 per μm, but can still matter in a thick piece, begins at the least direct gap of 4.47 eV.", "Some polarisation reaches 1 per μm at 4.79 eV, and at 5.05 eV all of them do, a spread of 0.26 eV. The first polarisation lies at 35° from c and the last at 27° from a, 89° apart.", "Up to 11 eV, the mean ε₂, smoothed by 0.1 eV, has peaks of 7.9 at 5.2 eV, 0.25 at 6.6 eV and 4.1 at 8.3 eV.", "The remaining notes are on the crystal's structure and ground state.", "Its volume ends 8% smaller and its cell's a ends 7% shorter than in the measured structure from which it began. The calculation leaves out thermal and zero-point expansion."]}, "run_times": {"this_property": ["HSE06 single point with band energies (68 atoms, 10 k-points, bands at 6 k-points): 49 s on 16 vCPUs (Intel Xeon).", "r²SCAN+rVV10 single point with independent-particle optics (68 atoms, 32 k-points, 254 bands, k·p interpolation between the k-points): 42 s on 16 vCPUs (AMD EPYC).", "r²SCAN+rVV10 single point with independent-particle optics (68 atoms, 32 k-points, 1 k-point for the optics, 91 empty bands): 20 s on 16 vCPUs (AMD EPYC).", "Together these used 30 vCPU-minutes."]}}